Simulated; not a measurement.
{"formula": "Mg2Pb", "space_group": "Fm-3m", "property": "the elastic constants, and the bulk, shear and Young's moduli", "method": {"name": "small strains, starting from the crystal as relaxed in SCAN", "program": "VASP 6.6.1", "run_in": "SCAN", "as_run": ["VASP strained the relaxed crystal, in SCAN."], "in_general": "The cell is strained slightly along each independent direction, its atoms are relaxed, and the elastic constants are read from the stresses, in the ground state's own method and magnetic order. The moduli are Hill's means for a dense polycrystal at 0 K. They say how a perfect crystal gives at first, and nothing of when it yields or breaks. Our DFT code, VASP or ABINIT gives the forces and stresses, and our own scripts fit the constants to them. Outside our DFT code they also relax the atoms, and they correct VASP's stress for its cutoff."}, "notes": ["VASP strained the relaxed crystal, in SCAN."], "structure": {"cell": {"a": 6.819}, "sites": [["Mg", "8c", 0.25, 0.25, 0.25], ["Pb", "4a", 0, 0, 0]], "relaxed_in": "SCAN", "starting_structure": "a measured one from the Crystallography Open Database"}, "values": {"bulk_modulus_in_GPa": 41, "shear_modulus_in_GPa": 30, "Young's_modulus_in_GPa": 72}, "notes_on_the_results": {"notes": ["Elastic constants in GPa (atoms relaxed under strains of about 2%): C₁₁ = 76.1, C₁₂ = 24.2, C₄₄ = 32.4.", "A polycrystal, by Hill's mean: bulk modulus 41.5 GPa, shear modulus 29.6 GPa, Young's modulus 71.8 GPa, Poisson's ratio 0.21."]}, "run_times": {"this_calculation": ["The learned potential PET-OMat, finite-difference Hessian to precondition DFT's relaxation, 2 runs (3 atoms): 14 s each on 4 vCPUs (AMD EPYC).", "VASP, SCAN relaxation in a fixed cell for the elastic constants, 2 runs (3 atoms, 15×15×15 k-mesh, 3 steps): 5.0 to 6.9 min each on 16 vCPUs (AMD EPYC).", "Together these used 3.2 vCPU-hours."]}}